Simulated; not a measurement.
{"formula": "MoNiAs2", "space_group": "P6_3/mmc", "property": "orbital make-up of the electronic states", "method": {"name": "r²SCAN, with Löwdin's projections of the states", "program": "our DFT code", "known_error": "In our tests on 61 crystals, our DFT code and VASP agreed within 0.05 eV on a centre and 1 point on a share nine times in ten, but another choice of orbitals often changes a share by 10 to 60% of itself, and typically moves a centre by 0.1 eV, or by 0.3 for an early metal's d and 0.7 for a metal's p."}, "notes": ["Our DFT code projects the states on free atoms' orbitals, made orthogonal by Löwdin's method, and our own script averages over energy, so counts and shares are approximate.", "A shell's centre is the mean energy of the middle 80% of its filled states, over all its element's atoms, and its marks are the means around their 10% and 90% points. Its count includes its share of the bonds, so a formally empty shell has one too.", "Energies are from the Fermi level, and states are counted down to −12 eV, or −17 for Mo 4d, As 4s and As 4p. A shell may have gaps between its marks, so its centre is a mean and needn't be a level. Weight in a distant band can pull a mark far out, and the centre too.", "Densities of states are of both spins, and are converged to about 5%, except beside narrow peaks and in dips. Those at the Fermi level are averaged over about 0.1 eV, so beside a steep edge they take in its tail.", "The rest of the states lies in shells that aren't named, such as most elements' outer s, or in no orbital, as between the atoms. Most metals' empty p shells aren't projected on, so their neighbours' counts and shares take in part of that weight."], "structure": {"cell": {"a": 3.482, "c": 11.556}, "sites": [["Mo", "2b", 0, 0, 0.25], ["Ni", "2a", 0, 0, 0], ["As", "4f", "1/3", "2/3", 0.1128]], "relaxed_in": "r²SCAN", "starting_structure": "a calculated one, made by putting other elements into a structure from the Materials Project or the Crystallography Open Database and relaxing it with the learned potential PET-OMat"}, "values": {"filled_shells": {"Mo 4d": {"electrons_per_atom": 5.4, "centre_eV": -3.08, "lower_mark_eV": -7.4, "upper_mark_eV": -0.9}, "Ni 3d": {"electrons_per_atom": 8.8, "centre_eV": -2.69, "lower_mark_eV": -4.6, "upper_mark_eV": -1.3}, "As 4s": {"electrons_per_atom": 1.6, "centre_eV": -12.24, "lower_mark_eV": -13.6, "upper_mark_eV": -8.6}, "As 4p": {"electrons_per_atom": 3.5, "centre_eV": -4.61, "lower_mark_eV": -7.0, "upper_mark_eV": -1.8}}, "states_at_the_fermi_level_per_eV_per_atom": 0.32, "mean_states_per_eV_per_atom_in_ranges_from_the_fermi_level": {"−1.5 to 0 eV": 0.46, "−0.3 to 0 eV": 0.28, "0 to 0.3 eV": 0.42, "0 to 1.5 eV": 0.58}, "shares_at_the_fermi_level_percent": {"Mo 4d": 41, "Ni 3d": 30, "As 4p": 21, "As 4s": 5, "the rest": 3}, "states_at_the_fermi_level_per_eV_per_atom_of_its_element": {"Mo 4d": 0.53, "Ni 3d": 0.38, "As 4s": 0.033, "As 4p": 0.14}}, "ground_state": {"method": "r²SCAN", "program": "our DFT code", "energy_above_hull_meV_per_atom": 0, "magnetic_order": "none"}, "notes_on_the_results": {"notes": ["Within 1.5 eV of the Fermi level the density of states, per eV and atom and averaged over about 0.1 eV, is highest (0.80) at the lower end of that range. Within 1.5 eV of the Fermi level it is lowest (0.26) at −0.20 eV."]}, "run_times": {"this_property": ["Our DFT code, r²SCAN single point with density of states (8 atoms, 432 k-points, 2,904-point k-mesh for the density of states): 36 s on 4 vCPUs (AMD EPYC)."]}}